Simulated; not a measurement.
{"step": "CHCHCCH(O)CH2CHCC* → CHCHCCHO* + CH2CHCC*", "face": "Rh(100)", "about": "Part of a network of reactions for the thermal atomic layer deposition of Rh on itself. The slab was cut from the crystal at rev-vdW-DF2's lattice (a = 3.811 Å), and is 7.6 Å thick, with its lowest 60% of atoms held. In rev-vdW-DF2 its surface energy is 14% above that of the lowest face that was tried, (111). In rev-vdW-DF2's tests of this slab with Cl, CO and an adatom, a finer k-mesh than the energies' moved an energy of adsorption by up to 0.01 eV (0.6%), a wider cell (where the site was the same) by 0.007 eV (0.4%), and more held layers by 0.02 eV (1.1%), where the percentages are of those energies' mean size.", "method": "Plane-wave PAW DFT in our DFT code. rev-vdW-DF2 made the structures and vibrations, from starts that learned potentials proposed, and r²SCAN+rVV10, optB88-vdW and RPBE are single points on those structures. optB88-vdW is close kin to rev-vdW-DF2, so their agreement shows little, and RPBE has no dispersion, so it binds large fragments too weakly. A star marks what is adsorbed. Each fragment is alone in its cell on a clean face, where a film that grows is crowded and rough. Energies are electronic, with no zero-point energy unless they say so. The slab is Rh80, with its lowest 48 atoms held, in a cell of 1.16 nm² by 25 Å, with a dipole correction. Its k-mesh is 2×2 shifted for structures and 3×3 for energies, which are extrapolated from a Gaussian smearing of 0.2 eV. Each energy had a search for lower electronic states. rev-vdW-DF2's also tested for a magnet, and the other methods have spin only where it found one. Wavenumbers are with the slab held still, so by the reduced mass the stretch of a bond to one of its atoms is too low, by up to about half where that atom is much the lighter. Reactants and products are each at their lowest found, and apart, from runs that aren't among those timed here. Atoms count as bonded within 1.22 times the sum of their covalent radii plus 0.1 Å, and hollows of different stacking aren't told apart.", "search": "The learned potential PET-MAD began 18 scans and 40 guesses with the bonds half made, and refined the lowest, which it also tried at 24 other places. Another learned potential climbed from 32 copies of the lowest tops. DFT tried 3 of the lowest paths, and a lower one may exist. Moves between sites and conformers are taken to be faster than the step. One calculator jumped between all these structures, which is the likely cause of any warning on its trajectory's energy.", "known_errors": ["Against 15 barriers of small molecules on Ru, Rh, Ir and NiAl, derived from measurements (three are those of functionals that match molecular beams, one of them RPBE), the mean absolute error was 0.41 eV (46% of the mean size) in rev-vdW-DF2, 0.50 (55%) in r²SCAN+rVV10, 0.35 (39%) in optB88-vdW and 0.16 (18%) in RPBE. On average rev-vdW-DF2 put the 7 from the gas 0.56 eV (77%) too low, the 5 splittings on the surface 0.29 eV (31%) too low and the 3 recombinations 0.28 eV (22%) too high. In rev-vdW-DF2, 29 differences between them of over 0.2 eV (0.87 on average) were 58% off, and 86% had the right sign. So rev-vdW-DF2 missed our pass mark (0.2 eV and 25%, with differences under 50% off and 85% right in sign). RPBE met it. Trends between faces are barely tested. No measured case had a halogen, a precursor or a large ligand, or was on Mo or a silicide.", "A random 162 steps were searched again on PET-MAD alone, about three times as hard and from another seed. In rev-vdW-DF2 its top was over 0.1 eV lower (about 14% of a typical barrier) in 24, and that much higher in 11. Only 10 of the lower ones were converged saddles that lead to the products, and those were at most 0.5 eV lower.", "As a test of the program alone, VASP made r²SCAN+rVV10 single points on the same structures for 1099 steps of smaller fragments without spin. Its barriers differed from our DFT code's by a mean 0.004 eV (0.6% of their mean size), and by at most 0.03."], "outcome": "The top is a saddle that was converged on DFT's forces, with a negative curvature along its mode. DFT relaxations from its two sides gave the structures before and after it. Those could stop at 0.05 eV/Å, so either may be a shelf and no true minimum.", "top_above_the_reactants_eV": {"rev-vdW-DF2": 0.64, "r²SCAN+rVV10": 0.78, "optB88-vdW": 0.61, "RPBE": 0.59, "range": "0.19 eV, 29% of their mean size (0.17 eV without RPBE)"}, "reaction_energy_eV": {"rev-vdW-DF2": -0.87, "r²SCAN+rVV10": -0.99, "optB88-vdW": -0.8, "RPBE": -0.79, "range": "0.20 eV, 23% of their mean size (0.19 eV without RPBE)", "signs": "agree"}, "rates": {"about": "By transition-state theory, at kT/h over the highest in free energy of the top and the two sides, with no tunnelling, diffusion or count of equivalent paths. Where two fragments meet, a constant is per site, and is to be multiplied by both coverages. The adsorbate's atoms vibrate harmonically on a rigid slab, with imaginary modes and those under 50 cm⁻¹ raised to that, which understates the entropy of what is loosely bound.", "°C": [200, 300, 400], "forward": {"rev-vdW-DF2_zero_point_change_to_the_top_eV": -0.12, "rev-vdW-DF2_prefactor_over_the_top_at_300_°C_per_s": "4.5e+13", "log10_rate_constant_per_s": {"rev-vdW-DF2": [8.0, 9.1, 9.9], "r²SCAN+rVV10": [6.5, 7.8, 8.8], "optB88-vdW": [8.4, 9.4, 10.1], "RPBE": [8.5, 9.5, 10.3], "range": [2.0, 1.7, 1.5], "range_without_RPBE": [1.9, 1.6, 1.3]}}, "backward": {"rev-vdW-DF2_zero_point_change_to_the_top_eV": 0.01, "rev-vdW-DF2_prefactor_over_the_top_at_300_°C_per_s": "5.6e+12", "log10_rate_constant_per_s": {"rev-vdW-DF2": [-3.4, -0.6, 1.4], "r²SCAN+rVV10": [-6.3, -2.9, -0.6], "optB88-vdW": [-2.3, 0.3, 2.2], "RPBE": [-2.1, 0.5, 2.3], "range": [4.2, 3.4, 2.9], "range_without_RPBE": [4.0, 3.2, 2.8]}}}, "in_rev-vdW-DF2": {"apart": {"CHCHCCH(O)CH2CHCC*": "C to 3 Rh; C to 2 Rh (×3); C to 1 Rh (×2); O to 2 Rh", "CHCHCCHO*": "C to 2 Rh (×2); C to 1 Rh (×2); O to 2 Rh", "CH2CHCC*": "C to 4 Rh; C to 2 Rh; C to 1 Rh (×2)"}, "along_the_path": {"before": {"eV_against_the_top_on_the_structures_mesh": -0.63, "parting_C5–C8_Å": 1.57, "bonded": "C to 4 Rh; C to 2 Rh (×3); O to 2 Rh; C to 1 Rh"}, "top": {"eV_against_the_top_on_the_structures_mesh": 0.0, "parting_C5–C8_Å": 2.13, "bonded": "C to 4 Rh; C to 2 Rh (×3); O to 2 Rh; C to 1 Rh"}, "after": {"eV_against_the_top_on_the_structures_mesh": -0.79, "parting_C5–C8_Å": 3.72, "bonded": "C to 4 Rh; C to 2 Rh (×4); O to 2 Rh; C to 1 Rh"}}, "at_the_top": {"bonds_to_the_slab_Å": {"C1–Rh(s)": [1.97, 2.02, 2.31, 2.36], "C2–Rh(s)": [2.14, 2.15], "O10–Rh(s)": [2.14, 2.17], "C11–Rh(s)": [2.03, 2.04], "C12–Rh(s)": [2.44], "C14–Rh(s)": [2.05, 2.06]}, "own_bonds_Å": {"C1–C2": 1.38, "C2–C3": 1.41, "C3–C5": 1.4, "C8–O10": 1.34, "C8–C11": 1.46, "C11–C12": 1.43, "C12–C14": 1.44}, "bader_charge_e": -1.14, "bader_charges_e": {"C1": -0.32, "C2": -0.23, "C3": 0.03, "C5": -0.04, "C8": 0.62, "O10": -1.02, "C11": -0.18, "C12": -0.07, "C14": -0.21}, "work_function_eV": {"clean": 5.37, "with_it": 4.5}, "d_band_centre_of_the_bonded_atoms_when_clean_eV": -1.69, "largest_move_of_a_slab_atom_Å": 0.22, "wavenumbers_cm-1": "490i 122 165 166 206 233 281 302 308 325 351 358 404 418 429 490 514 561 577 640 715 729 770 854 877 917 992 1006 1068 1082 1114 1169 1177 1209 1298 1329 1365 1441 1487 2941 2962 2962 2980 3027 3099", "structure_Å": "C1 0.00 0.00 1.07; C2 -0.04 -1.21 1.72; C3 -0.28 -1.72 3.01; H4 -0.16 -1.02 3.85; C5 -0.84 -2.98 3.21; H6 -0.60 -3.76 2.48; H7 -1.02 -3.32 4.24; C8 -2.78 -3.00 2.34; H9 -3.37 -3.03 3.27; O10 -2.73 -4.17 1.68; C11 -2.77 -1.76 1.56; C12 -3.29 -0.53 2.07; H13 -3.96 -0.58 2.94; C14 -2.86 0.78 1.66; H15 -2.97 1.58 2.40; Rh(s) -1.38 -1.66 0.09; Rh(s) -1.45 1.11 0.21; Rh(s) 1.28 -1.65 0.10; Rh(s) 1.28 1.12 0.07; Rh(s) -4.17 -4.34 0.07; Rh(s) -1.38 -4.34 0.04; Rh(s) -4.18 -1.63 0.08; Rh(s) -4.12 1.09 0.06"}}, "run_times": ["a search for a fragment's poses with the learned potential PET-MAD (95 atoms): 752 s on 16 vCPUs (AMD EPYC).", "a search for a step's saddles with the learned potential PET-MAD (95 atoms): 1,365 s on 16 vCPUs (AMD EPYC).", "rev-vdW-DF2 search for a saddle and its ends in our DFT code, with the learned potential PET-MAD choosing the steps (95 atoms): 726 s on 16 vCPUs (AMD EPYC).", "rev-vdW-DF2 relaxation of a slab in our DFT code (80 atoms): 67 s on 16 vCPUs (Intel Xeon).", "rev-vdW-DF2 single point on a slab in our DFT code, with a search for lower electronic states, 3 runs (80 to 95 atoms): 36 to 1,252 s each on 16 vCPUs (AMD EPYC, Intel Xeon).", "r²SCAN+rVV10 single point on a slab in our DFT code, with a search for lower electronic states, 2 runs (80 to 95 atoms): 157 to 459 s each on 16 vCPUs (AMD EPYC, Intel Xeon).", "optB88-vdW single point on a slab in our DFT code, with a search for lower electronic states, 2 runs (80 to 95 atoms): 129 to 154 s each on 16 vCPUs (Intel Xeon).", "RPBE single point on a slab in our DFT code, with a search for lower electronic states, 2 runs (80 to 95 atoms): 49 to 153 s each on 16 vCPUs (AMD EPYC, Intel Xeon).", "searches for saddles and their ends with a learned potential, and not DFT (95 atoms): 10 s on one shared H100.", "rev-vdW-DF2 force constants of an adsorbate by finite differences in our DFT code, 3 runs (95 atoms): 755 to 1,231 s each on 16 vCPUs (AMD EPYC, Intel Xeon)."]}